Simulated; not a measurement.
{"formula": "AgGa4", "space_group": "Imma", "property": "relaxed structure and formation energy", "method": {"name": "r²SCAN", "program": "dft", "known_error": "On alloys and other crystals with few anions or none in our tests, it missed measured formation enthalpies by 0.05 eV per atom and volumes by 1.5% on average. Its competing phases and elements may have used any of our builds. Put on one zero, their energies agreed within 0.13 meV per atom in nine of ten, but about one magnetic run in fifty ended in another state."}, "notes": ["A learned potential took the relaxation's first steps, and DFT finished it. No distortion of lower symmetry was looked for, except any that an order of spins or orbitals brings, so the crystal may be unstable against one.", "The hull is built from a list of measured and predicted phases of these elements, in the same method. Most of those were relaxed by a learned potential and then loosely by DFT, which in a few left the potential's cell as it was.", "In our tests the cohesive energies of 22 transition metals missed by 0.4 eV per atom on average, and a compound carries its elements' errors in proportion.", "The states at the Fermi level are averaged over about 0.1 eV.", "A label such as Ga1 counts that element's sites, in the structure's order.", "The formation energy is relative to fcc Ag and α-Ga.", "Our list of phases has no other structure of this formula, so none was compared."], "structure": {"cell": {"a": 3.168, "b": 5.499, "c": 20.279}, "sites": [["Ag", "4e", 0, 0.25, 0.4014], ["Ga", "4a", 0, 0, 0], ["Ga", "4e", 0, 0.25, 0.6011], ["Ga", "8h", 0, 0.001, 0.1957]], "relaxed_in": "r²SCAN", "before_relaxation": {"source": "a calculated one from the Alexandria database", "space_group": "Imma", "cell": {"a": 3.234, "b": 5.499, "c": 20.82}, "sites": [["Ag", "4e", 0, 0.25, 0.4007], ["Ga", "4a", 0, 0, 0], ["Ga", "4e", 0, 0.25, 0.6001], ["Ga", "8h", 0, 0.0007, 0.1958]]}}, "values": {"formation_energy_eV_per_atom": 0.095, "energy_above_hull_meV_per_atom": 98, "cohesive_energy_eV_per_atom": 2.75, "band_gap_eV": 0.0, "states_at_fermi_level_per_eV_per_atom": 0.35, "unenhanced_sommerfeld_coefficient_mJ_per_K2_per_mol_of_atoms": 0.83, "density_g_per_cm3": 7.27, "volume_Å3_per_atom": 17.66, "magnetic_order": "none", "dimensions_of_bonding": 3, "is_polar": false, "nearest_neighbours_Å": {"Ga–Ga": 2.71, "Ag–Ga": 2.75}, "neighbours": {"Ag": "10 Ga (2 at 2.75, 4 at 2.87 and 4 at 2.90 Å) and 2 Ag at 3.17 Å [cuboctahedron]", "Ga1": "8 Ga (2 at 2.75, 4 at 2.93 and 2 at 3.17 Å) and 4 Ag at 2.90 Å [cuboctahedron]", "Ga2": "2 Ag at 2.75 Å and 10 Ga (4 at 2.85, 4 at 2.93 and 2 at 3.17 Å) [cuboctahedron]", "Ga3": "8 Ga at 2.71 to 3.17 Å and 2 Ag at 2.87 Å"}, "lowest_mixture_of_other_formulas": [{"formula": "Ga", "share_of_atoms": 0.733}, {"formula": "Ag3Ga", "space_group": "R3", "share_of_atoms": 0.267, "formation_energy_eV_per_atom": -0.014, "structure_is_by_analogy": true}], "energy_above_that_mixture_meV_per_atom": 98}, "notes_on_the_results": {"notes": ["The relaxed crystal is itself among the listed phases, one from Alexandria.", "No moments survive from a start with parallel spins."]}, "run_times": {"relaxation_and_ground_state": ["The learned potential PET-MAD, first guess at the structure, which DFT may not use (10 atoms): 14 s on 4 vCPUs (AMD EPYC).", "r²SCAN single point, 4 runs (10 atoms): from 10 s (192 k-points, light settings) to 21 s (560 k-points) on 4 vCPUs (AMD EPYC), summing to 59 s.", "r²SCAN relaxation (10 atoms, 240 k-points, 8 steps): 11 s on 16 vCPUs (AMD EPYC).", "r²SCAN single point with band energies (10 atoms, 288 k-points, bands at 286 k-points): 12 s on 16 vCPUs (AMD EPYC).", "Together these used 11 vCPU-minutes."]}}